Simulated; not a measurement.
{"formula": "WNi5Rh2", "space_group": "C2/m", "property": "Bader charges", "method": {"name": "r²SCAN, with Bader's analysis of the density", "program": "our DFT code", "known_error": "In our tests on over 100 crystals, our DFT code's and VASP's mean charges of an element differed by 0.01 e in the median, and by about 0.3 e at most, in perchlorates, where our DFT code's match a calculation with all the electrons."}, "notes": ["Sites are numbered by element in the order of the structure's list, and are given only where an element's atoms differ by 0.05 e or more.", "A Bader charge is not an oxidation state: in a salt it's usually smaller, and in an alloy it also counts how the atoms share the space.", "Our own script averages the atoms' charges, and gives any maximum of the density on a bond between two like atoms of a non-metal or metalloid to those atoms.", "Electrons between the atoms, as in an electride, count as an atom's unless the density has a maximum there.", "The values leave out spin–orbit coupling.", "The remaining notes are on the crystal's structure and ground state.", "r²SCAN can give a metal moments that are too large, or that the real one lacks, and can choose the wrong order."], "caution": "The crystal's structure or ground state is in some doubt; see the notes after the results.", "values": {"mean_charges_e": {"W": 0.97, "Ni": -0.01, "Rh": -0.46}, "charges_of_unlike_sites_e": {"Ni1": 0.1, "Ni2": -0.1, "Ni3": 0.03}, "mean_basin_volumes_Å3": {"W": 13.1, "Ni": 10.8, "Rh": 14.6}}, "structure": {"cell": {"a": 8.188, "b": 3.607, "c": 7.278, "beta": 116.36}, "sites": [["W", "2a", 0, 0, 0], ["Ni", "2c", 0, 0, 0.5], ["Ni", "4i", 0.2483, 0, 0.8707], ["Ni", "4i", 0.2533, 0, 0.3804], ["Rh", "4i", 0.4991, 0, 0.7495]], "relaxed_in": "r²SCAN", "starting_structure": "a calculated one from the Alexandria database"}, "ground_state": {"method": "r²SCAN", "program": "our DFT code", "energy_above_hull_meV_per_atom": 95, "magnetic_order": "antiferromagnetic", "kind_of_order_is_decided_in_this_method": false}, "notes_on_the_results": {"notes": ["The remaining notes are on the crystal's structure and ground state.", "The magnetic order is undecided, since the lowest states are too close to rank with confidence."]}, "run_times": {"this_property": ["Our DFT code, r²SCAN single point with Bader charges (16 atoms, 480 k-points, spin-polarised): 5.3 min on 16 vCPUs (Intel Xeon)."]}}